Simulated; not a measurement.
{"formula": "HgSnSe", "space_group": "R3m", "property": "Mössbauer parameters", "of": {"nucleus": "119Sn"}, "method": {"name": "r²SCAN+rVV10", "program": "dft", "known_error": "In our tests its isomer shifts missed 27 measured ones by 0.12 mm/s on average, and its splittings were typically a quarter off, and too large for tin(II)."}, "notes": ["The parameters are for atoms at rest. Velocities are for the γ ray of 23.87 keV. The splitting has the sign of eQVzz, for the excited level's tabulated quadrupole moment Q of −132 mb (Stone, IAEA, INDC(NDS)-0833, 2021).", "The isomer shift is against CaSnO₃ or SnO₂, from the density at the nucleus by a straight line that is fitted to the measured shifts of 27 sites. How well it ranks similar crystals hasn't been tested.", "Spin–orbit coupling is left out, which can move the gradients at and beside Hg and Sn. In our tests it moved some heavy elements' by next to nothing, and Bi's in Bi₂Se₃ by over half.", "The remaining notes are on the crystal's structure and ground state.", "The gap in r²SCAN+rVV10 is typically 20 to 30% too narrow, by our tests."], "values": {"sites": {"Sn": {"isomer_shift_mm_per_s": 3.01, "quadrupole_splitting_mm_per_s": 1.18, "Vzz_1e21_V_per_m2": -14.3, "asymmetry": 0, "Vzz_axis": "along c"}}}, "structure": {"cell": {"a": 3.761, "c": 25.84}, "sites": [["Hg", "3a", 0, 0, 0], ["Sn", "3a", 0, 0, 0.1428], ["Se", "3a", 0, 0, 0.8714]], "relaxed_in": "r²SCAN+rVV10", "starting_structure": "a calculated one from the Alexandria database"}, "ground_state": {"method": "r²SCAN+rVV10", "program": "dft", "energy_above_hull_meV_per_atom": 193, "magnetic_order": "none"}, "notes_on_the_results": {"notes": ["By Löwdin's projections, Sn's valence shell holds 1.77 s and 2.00 p electrons, of which the p orbital along the axis of Vzz holds 0.84 electrons, and the two across it 0.58 each on average. These counts move charge from anions to cations, so they compare only between sites with like neighbours, and to about 0.03 electron. In our tests such counts followed large changes of a gradient, but not always those of about 10%. In a few test crystals an s electron was worth about +3.6 mm/s of shift, and a p electron −0.4.", "The remaining notes are on the crystal's structure and ground state.", "Another structure of this formula, one from Alexandria in space group Cmme, lies 150 meV per atom below the crystal."]}, "run_times": {"this_property": ["r²SCAN+rVV10 single point with electric field gradients (3 atoms, 432 k-points): 11 s on 4 vCPUs (AMD EPYC).", "r²SCAN+rVV10 single point (3 atoms, 432 k-points): 12 s on 4 vCPUs (AMD EPYC).", "Together these used 92 vCPU-seconds."]}}